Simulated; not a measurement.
{"formula": "DyGa3", "space_group": "R-3m", "property": "electric field gradients and quadrupole couplings", "method": {"name": "r²SCAN", "program": "our DFT code", "known_error": "In our tests on 74 crystals, 83 quadrupole couplings of various elements lay typically 10% from the measured ones, and within 25% four times in five, though small ones can be far off."}, "notes": ["The gradients are for atoms at rest. Vzz is the tensor's principal value of largest size. A coupling is the size of eQVzz/h, for the isotope's tabulated quadrupole moment Q (Stone, IAEA, INDC(NDS)-0833, 2021). A site's number counts its element's sites in the structure's order.", "In our tests on five metals of lanthanides with 4f in the core, each relaxed in both codes, our DFT code's and VASP's gradients at atoms other than the lanthanide and Pt differed by up to a quarter, and small ones and their asymmetries by more.", "Any hyperfine field from the 4f moments of Dy is left out.", "The remaining notes are on the crystal's structure and ground state.", "Dy is calculated as trivalent, with its 4f electrons held in the core, so their moment and levels are left out. Its PAW file is pslibrary's, regenerated with an added f projector that was set by agreement with VASP."], "caution": "Some of these results are doubtful; see the notes after them.", "values": {"sites": {"Dy1": {"Vzz_1e21_V_per_m2": null}, "Dy2": {"Vzz_1e21_V_per_m2": null}, "Ga1": {"Vzz_1e21_V_per_m2": 3.55, "asymmetry": 0.87, "Vzz_axis": "along c", "isotope": "69Ga", "quadrupole_coupling_size_MHz": 14.7, "highest_NQR_line_MHz": 8.22}, "Ga2": {"Vzz_1e21_V_per_m2": 6.19, "asymmetry": 0.22, "Vzz_axis": "at 43° to its shortest bond (to Ga)", "isotope": "69Ga", "quadrupole_coupling_size_MHz": 25.6, "highest_NQR_line_MHz": 12.9}}}, "structure": {"cell": {"a": 6.181, "c": 27.403}, "sites": [["Dy", "6c", 0, 0, 0.1316], ["Dy", "6c", 0, 0, 0.2879], ["Ga", "18h", 0.1412, 0.8588, 0.4567], ["Ga", "18h", 0.1611, 0.8389, 0.0416]], "relaxed_in": "r²SCAN", "starting_structure": "a calculated one from the Materials Project"}, "ground_state": {"method": "r²SCAN", "program": "our DFT code", "energy_above_hull_meV_per_atom": 10, "magnetic_order_without_4f_moments": "none"}, "notes_on_the_results": {"notes": ["In 10²¹ V/m², Vzz comes out as −2.41 (asymmetry 0.00) at Dy1 and −1.47 (asymmetry 0.00) at Dy2. That isn't given as a value, since the 4f electrons are frozen as a round shell, which leaves out their own gradient.", "By Löwdin's projections, Ga1's p orbital along the axis of Vzz holds 0.66 electrons, and the two across it 0.72 each on average; Ga2's p orbital along the axis of Vzz holds 0.57 electrons, and the two across it 0.72 each on average. These counts move charge from anions to cations, so they compare only between sites with like neighbours, and to about 0.03 electron. In our tests an imbalance of under 0.2 electron followed the gradient poorly.", "Where the asymmetry is near 1, Vzz's sign and axis say little.", "The remaining notes are on the crystal's structure and ground state.", "The crystal lies 10 meV per atom above another structure of this formula, one from the Materials Project in space group P6_3/mmc."]}, "run_times": {"this_property": ["Our DFT code, r²SCAN single point with electric field gradients, 2 runs (16 atoms): 10 s (320 k-points) and 18 s (864 k-points) on 16 vCPUs (AMD EPYC).", "Our DFT code, r²SCAN single point (16 atoms, 320 k-points): 13 s on 16 vCPUs (AMD EPYC).", "Together these used 11 vCPU-minutes."]}}